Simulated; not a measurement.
{"material": "amorphous Dy₀.₉Si₀.₁O₁.₅₅ on SiGe", "family": "amorphous insulators on silicon, germanium and other cubic channels", "design": {"channel": "SiGe", "host": "Dy", "guest": "Si", "share": 0.1, "nitrogen": 0}, "what": "one periodic stack of partly crystallised Dy₀.₉Si₀.₁O₁.₅₅ and SiGe(001), with two interfaces", "formula": "Dy40Ge44O84Si48", "method": "A stack is periodic, with two abrupt interfaces on SiGe(001), and has no native oxide, interlayer, hydrogen or fixed charge. The insulator has just enough extra anions to take the electrons of the faces' cut bonds. The channel is an unstrained, ordered cell of eight atoms, and not a random alloy. The insulator was melted and quenched between the faces by the learned potential PET-MAD, with every mass set to 25 u, under restraints that keep the channel whole, its back bonds free of anions, the anions apart and the film unpolarised. Then r²SCAN relaxed it for up to about eight steps at one k-point, with the channel's inner planes held, and lined up the two sides by the potentials at their atoms. The insulator's edges are medians over 6 cells of the glass alone, which PET-MAD quenched and r²SCAN relaxed. They are from PBE0 with 1/ε∞ of exact exchange, in one snapshot of PET-MAD's zero-point and 300 K vibrations. The channel's edges are HSE06's at r²SCAN's lattice, with the valence edge raised as spin–orbit coupling raises r²SCAN's. The code is our DFT code, but for the channel's lattice and spin–orbit shift and the glass's ε∞, which are VASP's.", "check_against_measurements": {"summary": "This method failed its check, against internal photoemission from one group on 12 channels and photoemission from seven groups on silicon. Between channels, a change in the insulator's conduction edge over the channel's valence edge was 0.68 eV off (root mean square), where 0.5 was allowed and predicting no change gives 0.70. A change of insulator was 0.69 eV off for electrons, against 0.64, and 0.87 for holes, against 0.92. Without silica, both were about twice as far off as predicting no change. Against internal photoemission, the conduction edges of insulators other than silica lay 0.5 eV too low on silicon, on average, and 0.5 eV too high on germanium. Barriers for holes were 0.7 eV too high on average, and Al₂O₃'s and HfO₂'s on silicon 0.9 to 2.3 eV too high. Nine of the alloy channels weren't compared, SiGe among them. The channel's gap, which the barrier for electrons subtracts, is unchecked, as are the density, the permittivity and the bonds.", "properties": {}}, "known_limit": "Where our DFT code holds a lanthanide's 4f shell in the core, it uses pslibrary's PAW files with an added f projector. That projector was set by agreement with VASP, so a repeat in VASP isn't wholly independent.", "caveats": ["The potential feels no long-range field, and it sets where the ions near the interface end up, and so the interface's dipole. Melting eight pairs again in r²SCAN moved their mean barriers by up to 0.7 eV, and the standard errors leave that out.", "A stack has a gap if r²SCAN gives it over 0.3 eV at its one k-point. The others are averaged in, and the mean is unsound if they are the majority.", "The learned potential treated Dy as Y. DFT has Dy with its 4f shell in the core, so the edges leave out any 4f levels.", "By our own rule, a cell is partly crystallised if its cations' strongest Bragg peak is over half a perfect crystal's. Glassy ones have 0.15 to 0.4 of it, and some lie between.", "The hybrid's gaps of these glasses can miss those of real films by about 2 eV either way. Silica's is 9.9 eV against a measured 8.9 (Afanas'ev and Stesmans, 2000)."], "this_stack": {"electron_barrier_ev": 2.263, "hole_barrier_ev": 2.482, "r2scan_gap_at_one_k_point_ev": 1.078}, "mean_of_all_stacks": {"electron_barrier_ev": 1.924, "hole_barrier_ev": 2.821, "percent_with_a_gap": 100.0}, "partly_crystallised": true, "strongest_bragg_peak_of_the_cations": 0.533, "mean_atom_of_the_channel_faces": {"bonds_to_insulator_anions": 2.0, "bonds_to_insulator_cations": 0.0, "bonds_along_the_face": 0.0, "share_with_under_four_bonds": 0.0}, "largest_force_left_ev_angstrom": 0.027, "quench_ps": 14.4, "structure_from_learned_potential": {"lattice_angstrom": [[11.106, 0.0, 0.0], [0.0, 11.106, 0.0], [0.0, 0.0, 30.798]], "sites_fractional": [["Si", 0.0189, 0.0201, 0.4503], ["Ge", 0.2186, 0.241, 0.4576], ["Si", 0.0149, 0.5276, 0.4491], ["Ge", 0.225, 0.7419, 0.4536], ["Si", 0.5365, 0.0185, 0.4549], ["Ge", 0.7396, 0.2436, 0.4531], ["Si", 0.5273, 0.5123, 0.454], ["Ge", 0.7366, 0.7212, 0.4448], ["Si", 0.1154, 0.3766, 0.4072], ["Ge", 0.3802, 0.1273, 0.4141], ["Si", 0.1177, 0.8773, 0.4051], ["Ge", 0.3812, 0.6263, 0.4118], ["Si", 0.6184, 0.3725, 0.4064], ["Ge", 0.8818, 0.1317, 0.4071], ["Si", 0.6202, 0.8745, 0.4067], ["Ge", 0.8828, 0.6232, 0.4001], ["Si", 0.0027, 0.2517, 0.3604], ["Ge", 0.2521, 0.0034, 0.3636], ["Si", 0.0043, 0.7533, 0.3586], ["Ge", 0.2502, 0.5011, 0.3638], ["Si", 0.4983, 0.2469, 0.3625], ["Ge", 0.7503, 0.0014, 0.3625], ["Si", 0.4998, 0.7487, 0.3622], ["Ge", 0.7452, 0.4953, 0.3602], ["Si", 0.1223, 0.125, 0.3155], ["Ge", 0.3778, 0.375, 0.3155], ["Si", 0.1223, 0.625, 0.3155], ["Ge", 0.3778, 0.875, 0.3155], ["Si", 0.6223, 0.125, 0.3155], ["Ge", 0.8778, 0.375, 0.3155], ["Si", 0.6223, 0.625, 0.3155], ["Ge", 0.8778, 0.875, 0.3155], ["Si", 0.0027, 0.0, 0.2705], ["Ge", 0.2472, 0.25, 0.2705], ["Si", 0.0027, 0.5, 0.2705], ["Ge", 0.2472, 0.75, 0.2705], ["Si", 0.5027, 0.0, 0.2705], ["Ge", 0.7472, 0.25, 0.2705], ["Si", 0.5027, 0.5, 0.2705], ["Ge", 0.7472, 0.75, 0.2705], ["Si", 0.1223, 0.375, 0.2254], ["Ge", 0.3778, 0.125, 0.2254], ["Si", 0.1223, 0.875, 0.2254], ["Ge", 0.3778, 0.625, 0.2254], ["Si", 0.6223, 0.375, 0.2254], ["Ge", 0.8778, 0.125, 0.2254], ["Si", 0.6223, 0.875, 0.2254], ["Ge", 0.8778, 0.625, 0.2254], ["Si", 0.0027, 0.25, 0.1803], ["Ge", 0.2472, 0.0, 0.1803], ["Si", 0.0027, 0.75, 0.1803], ["Ge", 0.2472, 0.5, 0.1803], ["Si", 0.5027, 0.25, 0.1803], ["Ge", 0.7472, 0.0, 0.1803], ["Si", 0.5027, 0.75, 0.1803], ["Ge", 0.7472, 0.5, 0.1803], ["Si", 0.1223, 0.125, 0.1352], ["Ge", 0.3778, 0.375, 0.1352], ["Si", 0.1223, 0.625, 0.1352], ["Ge", 0.3778, 0.875, 0.1352], ["Si", 0.6223, 0.125, 0.1352], ["Ge", 0.8778, 0.375, 0.1352], ["Si", 0.6223, 0.625, 0.1352], ["Ge", 0.8778, 0.875, 0.1352], ["Si", 0.0112, 0.9949, 0.0905], ["Ge", 0.2415, 0.2565, 0.0898], ["Si", 0.0069, 0.4988, 0.0895], ["Ge", 0.2503, 0.7505, 0.0876], ["Si", 0.5025, 0.0013, 0.0875], ["Ge", 0.7486, 0.2475, 0.0899], ["Si", 0.5035, 0.4992, 0.0914], ["Ge", 0.7426, 0.7539, 0.09], ["Si", 0.1172, 0.376, 0.0399], ["Ge", 0.3814, 0.142, 0.0464], ["Si", 0.13, 0.8786, 0.0405], ["Ge", 0.3852, 0.622, 0.0446], ["Si", 0.6204, 0.3741, 0.0466], ["Ge", 0.8905, 0.1251, 0.0487], ["Si", 0.6194, 0.8727, 0.0401], ["Ge", 0.8861, 0.6334, 0.0494], ["Si", 0.0118, 0.2265, 0.9966], ["Ge", 0.2412, 0.0415, 0.9986], ["Si", 0.9824, 0.7676, 0.0004], ["Ge", 0.2658, 0.4909, 0.9965], ["Si", 0.4799, 0.2817, 0.9987], ["Ge", 0.7787, 0.989, 0.0035], ["Si", 0.5334, 0.7084, 0.9973], ["Ge", 0.7511, 0.5094, 0.0082], ["O", 0.0388, 0.1392, 0.8103], ["O", 0.0205, 0.734, 0.8538], ["O", 0.625, 0.1739, 0.8795], ["Dy", 0.7701, 0.2557, 0.6916], ["O", 0.852, 0.2078, 0.7568], ["O", 0.7904, 0.7943, 0.8962], ["O", 0.143, 0.1062, 0.7052], ["O", 0.1251, 0.108, 0.4712], ["O", 0.2957, 0.8996, 0.7032], ["Si", 0.5945, 0.5637, 0.7997], ["O", 0.4716, 0.7103, 0.9498], ["O", 0.2409, 0.542, 0.9431], ["Dy", 0.0663, 0.5599, 0.8998], ["Si", 0.4643, 0.0242, 0.5489], ["O", 0.183, 0.8592, 0.8935], ["O", 0.9699, 0.8944, 0.5797], ["O", 0.7702, 0.0558, 0.6736], ["O", 0.0206, 0.7001, 0.9559], ["Dy", 0.3453, 0.7612, 0.566], ["O", 0.9112, 0.0211, 0.8783], ["O", 0.6275, 0.2407, 0.6364], ["Dy", 0.2697, 0.5428, 0.6348], ["O", 0.1138, 0.1052, 0.5943], ["O", 0.4589, 0.145, 0.8196], ["O", 0.1452, 0.7209, 0.7611], ["O", 0.2347, 0.6073, 0.5678], ["O", 0.9133, 0.9079, 0.767], ["Dy", 0.9708, 0.7321, 0.6258], ["Dy", 0.5412, 0.8292, 0.8292], ["Dy", 0.7056, 0.983, 0.8943], ["O", 0.0631, 0.4135, 0.7842], ["O", 0.9588, 0.5397, 0.5831], ["O", 0.8485, 0.7105, 0.6814], ["O", 0.6456, 0.39, 0.7077], ["Dy", 0.1206, 0.4817, 0.5395], ["Dy", 0.8519, 0.0699, 0.8071], ["O", 0.3808, 0.3812, 0.9837], ["Dy", 0.7093, 0.2366, 0.57], ["O", 0.4818, 0.4605, 0.5008], ["O", 0.3998, 0.6987, 0.6396], ["Dy", 0.2074, 0.7537, 0.8299], ["O", 0.8988, 0.4234, 0.7014], ["O", 0.1177, 0.1356, 0.9769], ["Dy", 0.5493, 0.0667, 0.6507], ["O", 0.4235, 0.4201, 0.5837], ["Dy", 0.6048, 0.7399, 0.618], ["O", 0.6419, 0.5992, 0.4658], ["O", 0.687, 0.4482, 0.7973], ["Dy", 0.4469, 0.7678, 0.7081], ["O", 0.7413, 0.0691, 0.9567], ["Dy", 0.9259, 0.0628, 0.622], ["O", 0.8439, 0.2637, 0.8617], ["O", 0.9995, 0.9096, 0.6713], ["Dy", 0.7242, 0.6026, 0.9079], ["Dy", 0.305, 0.2566, 0.695], ["O", 0.6068, 0.4452, 0.8938], ["Dy", 0.0127, 0.1949, 0.8911], ["O", 0.1698, 0.3807, 0.5989], ["Dy", 0.745, 0.5561, 0.7154], ["Si", 0.5145, 0.4944, 0.552], ["O", 0.6515, 0.4498, 0.5661], ["Dy", 0.5578, 0.3178, 0.8336], ["O", 0.6332, 0.5923, 0.6577], ["O", 0.5054, 0.9481, 0.8879], ["O", 0.2074, 0.8623, 0.5966], ["Dy", 0.0047, 0.4072, 0.6394], ["O", 0.2138, 0.1486, 0.8639], ["O", 0.8776, 0.2602, 0.6251], ["Dy", 0.2186, 0.3727, 0.8313], ["Dy", 0.2987, 0.2397, 0.5747], ["O", 0.8064, 0.7366, 0.4955], ["Dy", 0.1321, 0.967, 0.5426], ["O", 0.8769, 0.551, 0.87], ["O", 0.1278, 0.6112, 0.4686], ["O", 0.5859, 0.6425, 0.7552], ["O", 0.3284, 0.0252, 0.951], ["O", 0.4939, 0.9227, 0.5866], ["Dy", 0.8061, 0.8876, 0.7051], ["O", 0.6561, 0.6316, 0.986], ["O", 0.2481, 0.8153, 0.5034], ["Dy", 0.3968, 0.0472, 0.764], ["O", 0.3481, 0.1479, 0.6364], ["Dy", 0.8047, 0.5698, 0.5399], ["O", 0.5093, 0.9599, 0.5027], ["O", 0.6434, 0.1137, 0.4643], ["O", 0.3215, 0.052, 0.5436], ["O", 0.4687, 0.5058, 0.8167], ["O", 0.2206, 0.561, 0.8538], ["Dy", 0.8492, 0.7454, 0.8202], ["Dy", 0.0481, 0.5597, 0.7331], ["Dy", 0.8824, 0.4207, 0.8188], ["O", 0.3918, 0.7323, 0.8619], ["O", 0.5153, 0.6398, 0.5587], ["O", 0.377, 0.4263, 0.6771], ["O", 0.9326, 0.2571, 0.9543], ["Dy", 0.2165, 0.9986, 0.6459], ["O", 0.9501, 0.4881, 0.4938], ["Dy", 0.3591, 0.8491, 0.9194], ["O", 0.2401, 0.2083, 0.7796], ["Dy", 0.7247, 0.2838, 0.9259], ["O", 0.8959, 0.8804, 0.9826], ["O", 0.6513, 0.6595, 0.8362], ["Dy", 0.406, 0.5359, 0.8897], ["Dy", 0.5506, 0.4202, 0.6483], ["O", 0.4603, 0.8675, 0.7704], ["O", 0.5958, 0.8666, 0.6773], ["O", 0.7716, 0.2939, 0.5048], ["Dy", 0.8188, 0.895, 0.5388], ["O", 0.7806, 0.734, 0.5832], ["O", 0.1362, 0.3685, 0.6962], ["Dy", 0.9896, 0.8588, 0.9074], ["O", 0.0718, 0.375, 0.8759], ["O", 0.2138, 0.9735, 0.7981], ["Dy", 0.1089, 0.902, 0.7347], ["O", 0.5228, 0.1523, 0.5613], ["Si", 0.1811, 0.1087, 0.8147], ["Dy", 0.4234, 0.1428, 0.8937], ["O", 0.7752, 0.0549, 0.5752], ["O", 0.2241, 0.3128, 0.5092], ["O", 0.965, 0.9572, 0.4931], ["O", 0.4725, 0.1411, 0.7109], ["O", 0.7964, 0.4629, 0.9563], ["O", 0.8802, 0.602, 0.7726], ["O", 0.7161, 0.9263, 0.8228], ["Dy", 0.044, 0.25, 0.7423], ["O", 0.3831, 0.3409, 0.8726], ["O", 0.5373, 0.2262, 0.9558], ["O", 0.092, 0.6006, 0.6618]]}, "structure_after_r2scan": {"lattice_angstrom": [[11.106, 0.0, 0.0], [0.0, 11.106, 0.0], [0.0, 0.0, 30.798]], "sites_fractional": [["Si", 0.0139, 0.0176, 0.4492], ["Ge", 0.2136, 0.2375, 0.4566], ["Si", 0.0111, 0.5255, 0.4475], ["Ge", 0.2196, 0.7405, 0.4531], ["Si", 0.534, 0.0189, 0.4545], ["Ge", 0.734, 0.2447, 0.4529], ["Si", 0.5238, 0.5125, 0.4528], ["Ge", 0.7348, 0.7192, 0.4439], ["Si", 0.1131, 0.374, 0.4067], ["Ge", 0.3773, 0.1273, 0.4145], ["Si", 0.1145, 0.8753, 0.4048], ["Ge", 0.3776, 0.6282, 0.4121], ["Si", 0.6146, 0.3711, 0.406], ["Ge", 0.878, 0.1334, 0.4073], ["Si", 0.6186, 0.8737, 0.407], ["Ge", 0.8798, 0.6233, 0.399], ["Si", 0.0005, 0.2504, 0.3598], ["Ge", 0.2506, 0.0018, 0.3634], ["Si", 0.0027, 0.7524, 0.3579], ["Ge", 0.2488, 0.5001, 0.3636], ["Si", 0.4959, 0.2454, 0.362], ["Ge", 0.749, 0.0004, 0.3624], ["Si", 0.4984, 0.7481, 0.3619], ["Ge", 0.7431, 0.4931, 0.3597], ["Si", 0.1223, 0.125, 0.3155], ["Ge", 0.3778, 0.375, 0.3155], ["Si", 0.1223, 0.625, 0.3155], ["Ge", 0.3778, 0.875, 0.3155], ["Si", 0.6223, 0.125, 0.3155], ["Ge", 0.8778, 0.375, 0.3155], ["Si", 0.6223, 0.625, 0.3155], ["Ge", 0.8778, 0.875, 0.3155], ["Si", 0.0027, 0.0, 0.2705], ["Ge", 0.2472, 0.25, 0.2705], ["Si", 0.0027, 0.5, 0.2705], ["Ge", 0.2472, 0.75, 0.2705], ["Si", 0.5027, 0.0, 0.2705], ["Ge", 0.7472, 0.25, 0.2705], ["Si", 0.5027, 0.5, 0.2705], ["Ge", 0.7472, 0.75, 0.2705], ["Si", 0.1223, 0.375, 0.2254], ["Ge", 0.3778, 0.125, 0.2254], ["Si", 0.1223, 0.875, 0.2254], ["Ge", 0.3778, 0.625, 0.2254], ["Si", 0.6223, 0.375, 0.2254], ["Ge", 0.8778, 0.125, 0.2254], ["Si", 0.6223, 0.875, 0.2254], ["Ge", 0.8778, 0.625, 0.2254], ["Si", 0.0027, 0.25, 0.1803], ["Ge", 0.2472, 0.0, 0.1803], ["Si", 0.0027, 0.75, 0.1803], ["Ge", 0.2472, 0.5, 0.1803], ["Si", 0.5027, 0.25, 0.1803], ["Ge", 0.7472, 0.0, 0.1803], ["Si", 0.5027, 0.75, 0.1803], ["Ge", 0.7472, 0.5, 0.1803], ["Si", 0.1223, 0.125, 0.1352], ["Ge", 0.3778, 0.375, 0.1352], ["Si", 0.1223, 0.625, 0.1352], ["Ge", 0.3778, 0.875, 0.1352], ["Si", 0.6223, 0.125, 0.1352], ["Ge", 0.8778, 0.375, 0.1352], ["Si", 0.6223, 0.625, 0.1352], ["Ge", 0.8778, 0.875, 0.1352], ["Si", 0.0094, 0.996, 0.0902], ["Ge", 0.2416, 0.2557, 0.0895], ["Si", 0.0058, 0.4995, 0.0894], ["Ge", 0.25, 0.7505, 0.0879], ["Si", 0.5023, 0.0005, 0.0876], ["Ge", 0.7479, 0.2478, 0.0901], ["Si", 0.5025, 0.4986, 0.0911], ["Ge", 0.743, 0.7529, 0.0897], ["Si", 0.1153, 0.3748, 0.0393], ["Ge", 0.38, 0.1388, 0.0458], ["Si", 0.1283, 0.8771, 0.0402], ["Ge", 0.3824, 0.6211, 0.0442], ["Si", 0.619, 0.3719, 0.0459], ["Ge", 0.8867, 0.1247, 0.048], ["Si", 0.6194, 0.8722, 0.0394], ["Ge", 0.8848, 0.6323, 0.0479], ["Si", 0.0094, 0.2248, 0.9962], ["Ge", 0.2389, 0.0392, 0.9979], ["Si", 0.9807, 0.7688, 0.9994], ["Ge", 0.2641, 0.488, 0.9962], ["Si", 0.4767, 0.2795, 0.9983], ["Ge", 0.777, 0.9885, 0.0021], ["Si", 0.5309, 0.7078, 0.9974], ["Ge", 0.7484, 0.5081, 0.0074], ["O", 0.0253, 0.1442, 0.8075], ["O", 0.0168, 0.7312, 0.8525], ["O", 0.6154, 0.1691, 0.8791], ["Dy", 0.7581, 0.2482, 0.6888], ["O", 0.8412, 0.1881, 0.7509], ["O", 0.7865, 0.7923, 0.8952], ["O", 0.1284, 0.1019, 0.7032], ["O", 0.1216, 0.1038, 0.47], ["O", 0.2852, 0.8974, 0.7012], ["Si", 0.5902, 0.5582, 0.8002], ["O", 0.468, 0.708, 0.95], ["O", 0.2356, 0.5359, 0.9422], ["Dy", 0.062, 0.5614, 0.8986], ["Si", 0.4536, 0.0209, 0.548], ["O", 0.1794, 0.8564, 0.8906], ["O", 0.958, 0.8908, 0.5784], ["O", 0.7534, 0.0464, 0.6694], ["O", 0.019, 0.7024, 0.9545], ["Dy", 0.3328, 0.7574, 0.5671], ["O", 0.9033, 0.0184, 0.8748], ["O", 0.6138, 0.235, 0.6348], ["Dy", 0.2568, 0.5342, 0.6343], ["O", 0.101, 0.101, 0.593], ["O", 0.4493, 0.1407, 0.8187], ["O", 0.1376, 0.7169, 0.7591], ["O", 0.2243, 0.602, 0.5675], ["O", 0.9055, 0.8992, 0.7655], ["Dy", 0.9595, 0.7271, 0.6241], ["Dy", 0.5327, 0.82, 0.8279], ["Dy", 0.6984, 0.9792, 0.8922], ["O", 0.0565, 0.4111, 0.7817], ["O", 0.949, 0.535, 0.5814], ["O", 0.8371, 0.704, 0.6797], ["O", 0.6356, 0.3841, 0.7063], ["Dy", 0.1114, 0.4768, 0.5383], ["Dy", 0.8441, 0.0589, 0.8034], ["O", 0.3789, 0.3792, 0.9825], ["Dy", 0.6964, 0.2326, 0.5688], ["O", 0.4762, 0.4608, 0.4995], ["O", 0.3865, 0.6922, 0.639], ["Dy", 0.2047, 0.7502, 0.8279], ["O", 0.8898, 0.4134, 0.7011], ["O", 0.1157, 0.1338, 0.9774], ["Dy", 0.5384, 0.0588, 0.6503], ["O", 0.412, 0.4164, 0.582], ["Dy", 0.5962, 0.7345, 0.6175], ["O", 0.6397, 0.5973, 0.4648], ["O", 0.6822, 0.4427, 0.797], ["Dy", 0.4324, 0.7639, 0.7068], ["O", 0.7394, 0.066, 0.9545], ["Dy", 0.9133, 0.058, 0.6199], ["O", 0.831, 0.2659, 0.8622], ["O", 0.9839, 0.9046, 0.6701], ["Dy", 0.7171, 0.6009, 0.9079], ["Dy", 0.2949, 0.2496, 0.6952], ["O", 0.5996, 0.4405, 0.8941], ["Dy", 0.9998, 0.1953, 0.8886], ["O", 0.1586, 0.3756, 0.5972], ["Dy", 0.7351, 0.5493, 0.7152], ["Si", 0.5046, 0.4922, 0.5512], ["O", 0.6407, 0.4479, 0.5661], ["Dy", 0.5521, 0.3127, 0.8335], ["O", 0.6209, 0.5881, 0.6579], ["O", 0.4976, 0.9428, 0.8858], ["O", 0.1916, 0.8571, 0.5966], ["Dy", 0.9931, 0.4031, 0.6376], ["O", 0.1999, 0.1532, 0.8609], ["O", 0.8648, 0.2555, 0.6239], ["Dy", 0.21, 0.3695, 0.8298], ["Dy", 0.2914, 0.2372, 0.5737], ["O", 0.8053, 0.731, 0.4945], ["Dy", 0.1215, 0.9628, 0.5417], ["O", 0.8699, 0.555, 0.8693], ["O", 0.1249, 0.6076, 0.4669], ["O", 0.5826, 0.6402, 0.7563], ["O", 0.3218, 0.0232, 0.9492], ["O", 0.4833, 0.9209, 0.5862], ["Dy", 0.798, 0.882, 0.7033], ["O", 0.6531, 0.6308, 0.9859], ["O", 0.2384, 0.811, 0.5037], ["Dy", 0.3848, 0.0406, 0.7643], ["O", 0.3368, 0.1451, 0.6359], ["Dy", 0.7957, 0.5637, 0.5377], ["O", 0.5011, 0.959, 0.5017], ["O", 0.6429, 0.1112, 0.4647], ["O", 0.3102, 0.0467, 0.5435], ["O", 0.4639, 0.5011, 0.8168], ["O", 0.2151, 0.5576, 0.8527], ["Dy", 0.8422, 0.7398, 0.8202], ["Dy", 0.0379, 0.5571, 0.7317], ["Dy", 0.8802, 0.4215, 0.8198], ["O", 0.3862, 0.7246, 0.8623], ["O", 0.504, 0.6373, 0.5586], ["O", 0.3672, 0.4181, 0.6759], ["O", 0.9305, 0.2541, 0.9534], ["Dy", 0.2047, 0.9983, 0.6446], ["O", 0.9442, 0.4874, 0.492], ["Dy", 0.3537, 0.8442, 0.9186], ["O", 0.2307, 0.2066, 0.7764], ["Dy", 0.7159, 0.2812, 0.9257], ["O", 0.8942, 0.881, 0.9813], ["O", 0.6457, 0.6532, 0.8372], ["Dy", 0.4001, 0.5294, 0.8895], ["Dy", 0.5398, 0.4158, 0.647], ["O", 0.4324, 0.8546, 0.7724], ["O", 0.5816, 0.86, 0.6769], ["O", 0.7612, 0.2999, 0.5044], ["Dy", 0.8095, 0.8903, 0.5372], ["O", 0.771, 0.7284, 0.5816], ["O", 0.127, 0.3649, 0.6928], ["Dy", 0.9857, 0.8587, 0.9053], ["O", 0.0567, 0.3776, 0.872], ["O", 0.1973, 0.9745, 0.7959], ["Dy", 0.0988, 0.8984, 0.7332], ["O", 0.5105, 0.1511, 0.5589], ["Si", 0.1672, 0.1109, 0.8118], ["Dy", 0.4152, 0.139, 0.8926], ["O", 0.7666, 0.0533, 0.572], ["O", 0.2172, 0.3087, 0.5081], ["O", 0.957, 0.9558, 0.4919], ["O", 0.4621, 0.1296, 0.7104], ["O", 0.7915, 0.4615, 0.9552], ["O", 0.8724, 0.5971, 0.7719], ["O", 0.7067, 0.9186, 0.8208], ["Dy", 0.0293, 0.2496, 0.7389], ["O", 0.3761, 0.3359, 0.8713], ["O", 0.5309, 0.221, 0.9553], ["O", 0.0789, 0.595, 0.6601]]}, "definitions": "The barrier for holes is the channel's valence edge less the insulator's, and that for electrons is the insulator's conduction edge less the channel's. By our own rule, the glass's valence edge passes over one filled level for every 20 anions, which in oxides usually puts it 0.2 to 0.7 eV under the highest, and with nitrogen can put it further. Its conduction edge passes over up to as many empty levels that are spread over fewer than ten atoms.", "run_times": ["r²SCAN and HSE06 on the channel's crystal in our DFT code (8 atoms): 40 s on 16 vCPUs (AMD EPYC).", "melt, quench and vibrations of the glass with PET-MAD, 6 runs (102 atoms): 1,871 to 2,344 s each on 4 vCPUs (AMD EPYC, Intel Xeon).", "r²SCAN relaxation of the glass in our DFT code, 6 runs (102 atoms): 235 to 372 s each on 16 vCPUs (AMD EPYC, Intel Xeon).", "levels of the glass in our DFT code, once with HSE06 and twice with dielectric-dependent PBE0, 6 runs (102 atoms): 291 to 630 s each on 16 vCPUs (AMD EPYC, Intel Xeon).", "melt and quench of the insulator on the channel with PET-MAD, 10 runs (216 atoms): 834 to 1,366 s each on 16 vCPUs (AMD EPYC).", "r²SCAN relaxation of the stack in our DFT code, 10 runs (216 atoms): 158 to 418 s each on 16 vCPUs (AMD EPYC, Intel Xeon)."]}